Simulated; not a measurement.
{"formula": "MgIr2Ga", "space_group": "Fm-3m", "property": "Mössbauer parameters", "of": {"nucleus": "193Ir"}, "method": {"name": "r²SCAN", "program": "dft", "known_error": "In our tests its isomer shifts missed 7 measured ones by 0.12 mm/s on average, of a range of 2.5, but none was in an alloy."}, "notes": ["The parameters are for atoms at rest. They are calculated with harder PAW data than usual. Velocities are for the γ ray of 73 keV.", "The isomer shift is against Ir metal, from the density at the nucleus by a straight line that is fitted to the measured shifts of 7 sites. So few sites make the known error itself unsure, and five of them are complex ions, which we calculated in salts of our own choice.", "The values leave out spin–orbit coupling."], "structure": {"cell": {"a": 6.08}, "sites": [["Mg", "4a", 0, 0, 0], ["Ir", "8c", 0.25, 0.25, 0.25], ["Ga", "4b", 0.5, 0.5, 0.5]], "relaxed_in": "r²SCAN", "starting_structure": "a calculated one from the Open Quantum Materials Database"}, "values": {"sites": {"Ir": {"isomer_shift_mm_per_s": -0.86, "quadrupole_splitting_mm_per_s": 0}}}, "ground_state": {"method": "r²SCAN", "program": "dft", "energy_above_hull_meV_per_atom": 0, "magnetic_order": "none"}, "notes_on_the_results": {"notes": ["By Löwdin's projections, Ir's d orbitals hold 8.33 electrons. These counts move charge from anions to cations, so they compare only between sites with like neighbours, and to about 0.03 electron."]}, "run_times": {"this_property": ["r²SCAN single point with electric field gradients, 2 runs (4 atoms, 800 eV cutoff): 27 s (19×19×19 k-mesh) and 66 s (26×26×26 k-mesh) on 4 vCPUs (AMD EPYC).", "r²SCAN single point (4 atoms, 16×16×16 k-mesh): 10 s on 4 vCPUs (AMD EPYC).", "Together these used 6.9 vCPU-minutes."]}}